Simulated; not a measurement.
{"formula": "Ba6P2Br3Cl", "space_group": "C2/m", "property": "orbital make-up of the electronic states", "method": {"name": "r²SCAN+rVV10, with Löwdin's projections of the states", "program": "our DFT code", "known_error": "In our tests on 61 crystals, our DFT code and VASP agreed within 0.05 eV on a centre and 1 point on a share nine times in ten, but another choice of orbitals often changes a share by 10 to 60% of itself, and typically moves a centre by 0.1 eV, or by 0.3 for an early metal's d and 0.7 for a metal's p."}, "notes": ["Our DFT code projects the states on free atoms' orbitals, made orthogonal by Löwdin's method, and our own script averages over energy, so counts and shares are approximate.", "A shell's centre is the mean energy of the middle 80% of its filled states, over all its element's atoms, and its marks are the means around their 10% and 90% points. Its count includes its share of the bonds, so a formally empty shell has one too.", "Energies are from the Fermi level, and states are counted down to −17 eV. A shell may have gaps between its marks, so its centre is a mean and needn't be a level. Weight in a distant band can pull a mark far out, and the centre too.", "Densities of states are of both spins, and are converged to about 5%, except beside narrow peaks and in dips. Those at the Fermi level are averaged over about 0.1 eV, so beside a steep edge they take in its tail.", "The rest of the states lies in shells that aren't named, such as most elements' outer s, or in no orbital, as between the atoms. Most metals' empty p shells aren't projected on, so their neighbours' counts and shares take in part of that weight.", "The empty d shell of Ba is projected on for the shares, and not for the counts.", "The d shell of Ba is wide enough to take in part of the neighbours' states, so its weight at the Fermi level can be too high.", "These states are calculated without spin–orbit coupling, which would split Ba 5p and Br 4p."], "structure": {"cell": {"a": 20.293, "b": 4.626, "c": 9.283, "beta": 104.79}, "sites": [["Ba", "4i", 0.1642, 0, 0.6006], ["Ba", "4i", 0.1738, 0, 0.0651], ["Ba", "4i", 0.493, 0, 0.2537], ["P", "4i", 0.3373, 0, 0.1754], ["Br", "2a", 0, 0, 0], ["Br", "4i", 0.3341, 0, 0.6678], ["Cl", "2c", 0, 0, 0.5]], "relaxed_in": "r²SCAN+rVV10", "starting_structure": "a calculated one from the Alexandria database"}, "values": {"filled_shells": {"Ba 5p": {"electrons_per_atom": 5.9, "centre_eV": -14.7, "lower_mark_eV": -15.2, "upper_mark_eV": -14.1}, "P 3p": {"electrons_per_atom": 5.0, "centre_eV": -2.18, "lower_mark_eV": -2.9, "upper_mark_eV": -2.0}, "Br 4p": {"electrons_per_atom": 5.8, "centre_eV": -6.11, "lower_mark_eV": -6.5, "upper_mark_eV": -5.9}, "Cl 3p": {"electrons_per_atom": 5.8, "centre_eV": -6.95, "lower_mark_eV": -7.1, "upper_mark_eV": -6.6}}, "states_at_the_fermi_level_per_eV_per_atom": 0.36, "mean_states_per_eV_per_atom_in_ranges_from_the_fermi_level": {"−1.5 to 0 eV": 0.11, "−0.3 to 0 eV": 0.3, "0 to 0.3 eV": 0.45, "0 to 1.5 eV": 0.66}, "shares_at_the_fermi_level_percent": {"Ba 5d": 89, "P 3p": 3, "Br 4p": 2, "the rest": 7}, "states_at_the_fermi_level_per_eV_per_atom_of_its_element": {"Ba 5d": 0.63, "P 3p": 0.053, "Br 4p": 0.027, "Cl 3p": 0.019}}, "ground_state": {"method": "r²SCAN+rVV10", "program": "our DFT code", "energy_above_hull_meV_per_atom": 18, "magnetic_order": "none"}, "notes_on_the_results": {"notes": ["Within 1.5 eV of the Fermi level the density of states, per eV and atom and averaged over about 0.1 eV, is highest (0.98) at the upper end of that range. Unaveraged, it is under 0.002, as in a gap or a very light band, from about −1.82 to −0.87 eV."]}, "run_times": {"this_property": ["Our DFT code, r²SCAN+rVV10 single point with density of states, 2 runs (12 atoms, 256 k-points, 1,800-point k-mesh for the density of states): 97 s to 4.7 min each on 16 vCPUs (Intel Xeon).", "Of these, the runs added for the analysis of the shells (methods run: r²SCAN+rVV10) used 26 vCPU-minutes.", "Of these, the runs added for the analysis of the Fermi level (methods run: r²SCAN+rVV10) used 75 vCPU-minutes.", "A calculation may also rest on runs that weren't added for it."]}}